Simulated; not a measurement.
{"series": "on β-Si₃N₄(0001) with 6.0 NH₂ and 6.0 NH per nm²: first AlMe₃ monomer binds at N–H and loses Me as CH₄; and in this step NH₃ replaces the grafted group's Me with NH₂, releasing CH₄, with or without a helper, whose own adsorption counts in energies from the gas", "what_changes": "the helping molecule", "about": "These values are gathered from the members' own records, and the series may have further members that aren't given here. A pair of members is compared in the methods that have both. The methods disagree on it if two put it in opposite orders, each by more than any stated margin, and it's otherwise too close to tell if one is within that margin. Signs are counted likewise. A percentage is null where the mean size is within the margin. Agreement between methods doesn't show that they're right.", "quantities": [{"quantity": "the barrier from the lowest earlier minimum on the surface to the saddle, in eV", "methods_and_checks": ["Plane-wave PAW DFT on slabs in the DFT code, with no zero-point terms. A learned potential proposed the structures, r²SCAN+rVV10 converged them, and any other method is a single point on those. This sort of step missed our check against measurements. Against 4 measured apparent activation energies, of silanes with silica's OH and of water with Al–CH₃, with zero-point terms added, r²SCAN+rVV10 was off by 0.27 eV on average (31% of their mean size), and too low in 2. On the same structures the error was 0.26 eV (30%) in HSE06-D3(BJ), 0.28 eV (33%) in rev-vdW-DF2, 0.48 eV (56%) in RPBE. Of 5 differences over 0.3 eV between those cases, r²SCAN+rVV10 had the right sign in 3, and was off by 0.45 eV (55%) on average. One reference was measured in supercritical CO₂, and one is our slope through two measured rates. No barrier of a metal precursor, or on a nitride, was checked. As a rough test of energies, one molecule's ligand exchanges in r²SCAN+rVV10 released this share of a whole cycle's measured heat, which includes the film's condensation: 72% for Al₂O₃. RPBE has no dispersion term, so can put a state that dispersion binds, as it does a large adsorbed molecule, far too high. The methods' agreement is therefore also counted without it."], "members": [{"member": "none", "r²SCAN+rVV10": 1.67, "HSE06-D3(BJ)": 1.65, "rev-vdW-DF2": 1.6, "RPBE": 1.76, "ωB97M-V": 1.77}, {"member": "one NH₃ from the gas, which passes the proton on", "note": "Its own record lists a doubt.", "r²SCAN+rVV10": 1.53, "HSE06-D3(BJ)": 1.6, "rev-vdW-DF2": 1.38, "RPBE": 1.27, "ωB97M-V": 1.9}], "agreement": {"margin": 0.03, "all methods but RPBE": {"on_each_member's_sign": {"agree": 2, "disagree": 0}, "on_each_pair's_order": {"agree": 0, "disagree": 1}}, "all methods": {"on_each_member's_sign": {"agree": 2, "disagree": 0}, "on_each_pair's_order": {"agree": 0, "disagree": 1}}, "HSE06-D3(BJ) against r²SCAN+rVV10": {"on_each_member's_sign": {"agree": 2, "disagree": 0}, "on_each_pair's_order": {"agree": 1, "disagree": 0}, "mean_difference": 0.025, "mean_absolute_difference_as_percent_of_the_mean_size": 2.8, "mean_absolute_difference_in_changes_between_members_as_percent_of_their_mean_size": 64.3}, "rev-vdW-DF2 against r²SCAN+rVV10": {"on_each_member's_sign": {"agree": 2, "disagree": 0}, "on_each_pair's_order": {"agree": 1, "disagree": 0}, "mean_difference": -0.11, "mean_absolute_difference_as_percent_of_the_mean_size": 6.9, "mean_absolute_difference_in_changes_between_members_as_percent_of_their_mean_size": 57.1}, "ωB97M-V against r²SCAN+rVV10": {"on_each_member's_sign": {"agree": 2, "disagree": 0}, "on_each_pair's_order": {"agree": 0, "disagree": 1}, "mean_difference": 0.235, "mean_absolute_difference_as_percent_of_the_mean_size": 14.7, "mean_absolute_difference_in_changes_between_members_as_percent_of_their_mean_size": 192.9}, "RPBE against r²SCAN+rVV10": {"on_each_member's_sign": {"agree": 2, "disagree": 0}, "on_each_pair's_order": {"agree": 1, "disagree": 0}, "mean_difference": -0.085, "mean_absolute_difference_as_percent_of_the_mean_size": 10.9, "mean_absolute_difference_in_changes_between_members_as_percent_of_their_mean_size": 250.0}}}, {"quantity": "the largest rise on the whole way from the reactants to the products, any desorption included, in eV", "methods_and_checks": ["Plane-wave PAW DFT on slabs in the DFT code, with no zero-point terms. A learned potential proposed the structures, r²SCAN+rVV10 converged them, and any other method is a single point on those. This sort of step missed our check against measurements. Against 4 measured apparent activation energies, of silanes with silica's OH and of water with Al–CH₃, with zero-point terms added, r²SCAN+rVV10 was off by 0.27 eV on average (31% of their mean size), and too low in 2. On the same structures the error was 0.26 eV (30%) in HSE06-D3(BJ), 0.28 eV (33%) in rev-vdW-DF2, 0.48 eV (56%) in RPBE. Of 5 differences over 0.3 eV between those cases, r²SCAN+rVV10 had the right sign in 3, and was off by 0.45 eV (55%) on average. One reference was measured in supercritical CO₂, and one is our slope through two measured rates. No barrier of a metal precursor, or on a nitride, was checked. As a rough test of energies, one molecule's ligand exchanges in r²SCAN+rVV10 released this share of a whole cycle's measured heat, which includes the film's condensation: 72% for Al₂O₃. RPBE has no dispersion term, so can put a state that dispersion binds, as it does a large adsorbed molecule, far too high. The methods' agreement is therefore also counted without it."], "members": [{"member": "none", "r²SCAN+rVV10": 1.67, "HSE06-D3(BJ)": 1.65, "rev-vdW-DF2": 1.6, "RPBE": 1.76, "ωB97M-V": 1.77}, {"member": "one NH₃ from the gas, which passes the proton on", "note": "Its own record lists a doubt.", "r²SCAN+rVV10": 1.53, "HSE06-D3(BJ)": 1.6, "rev-vdW-DF2": 1.38, "RPBE": 1.27, "ωB97M-V": 1.9}], "agreement": {"margin": 0.03, "all methods but RPBE": {"on_each_member's_sign": {"agree": 2, "disagree": 0}, "on_each_pair's_order": {"agree": 0, "disagree": 1}}, "all methods": {"on_each_member's_sign": {"agree": 2, "disagree": 0}, "on_each_pair's_order": {"agree": 0, "disagree": 1}}, "HSE06-D3(BJ) against r²SCAN+rVV10": {"on_each_member's_sign": {"agree": 2, "disagree": 0}, "on_each_pair's_order": {"agree": 1, "disagree": 0}, "mean_difference": 0.025, "mean_absolute_difference_as_percent_of_the_mean_size": 2.8, "mean_absolute_difference_in_changes_between_members_as_percent_of_their_mean_size": 64.3}, "rev-vdW-DF2 against r²SCAN+rVV10": {"on_each_member's_sign": {"agree": 2, "disagree": 0}, "on_each_pair's_order": {"agree": 1, "disagree": 0}, "mean_difference": -0.11, "mean_absolute_difference_as_percent_of_the_mean_size": 6.9, "mean_absolute_difference_in_changes_between_members_as_percent_of_their_mean_size": 57.1}, "ωB97M-V against r²SCAN+rVV10": {"on_each_member's_sign": {"agree": 2, "disagree": 0}, "on_each_pair's_order": {"agree": 0, "disagree": 1}, "mean_difference": 0.235, "mean_absolute_difference_as_percent_of_the_mean_size": 14.7, "mean_absolute_difference_in_changes_between_members_as_percent_of_their_mean_size": 192.9}, "RPBE against r²SCAN+rVV10": {"on_each_member's_sign": {"agree": 2, "disagree": 0}, "on_each_pair's_order": {"agree": 1, "disagree": 0}, "mean_difference": -0.085, "mean_absolute_difference_as_percent_of_the_mean_size": 10.9, "mean_absolute_difference_in_changes_between_members_as_percent_of_their_mean_size": 250.0}}}, {"quantity": "the saddle's energy from the gas, in eV", "methods_and_checks": ["Plane-wave PAW DFT on slabs in the DFT code, with no zero-point terms. A learned potential proposed the structures, r²SCAN+rVV10 converged them, and any other method is a single point on those. This sort of step missed our check against measurements. Against 4 measured apparent activation energies, of silanes with silica's OH and of water with Al–CH₃, with zero-point terms added, r²SCAN+rVV10 was off by 0.27 eV on average (31% of their mean size), and too low in 2. On the same structures the error was 0.26 eV (30%) in HSE06-D3(BJ), 0.28 eV (33%) in rev-vdW-DF2, 0.48 eV (56%) in RPBE. Of 5 differences over 0.3 eV between those cases, r²SCAN+rVV10 had the right sign in 3, and was off by 0.45 eV (55%) on average. One reference was measured in supercritical CO₂, and one is our slope through two measured rates. No barrier of a metal precursor, or on a nitride, was checked. As a rough test of energies, one molecule's ligand exchanges in r²SCAN+rVV10 released this share of a whole cycle's measured heat, which includes the film's condensation: 72% for Al₂O₃. RPBE has no dispersion term, so can put a state that dispersion binds, as it does a large adsorbed molecule, far too high. The methods' agreement is therefore also counted without it."], "members": [{"member": "none", "r²SCAN+rVV10": 1.26, "HSE06-D3(BJ)": 1.23, "rev-vdW-DF2": 1.23, "RPBE": 1.7, "ωB97M-V": 1.4}, {"member": "one NH₃ from the gas, which passes the proton on", "note": "Its own record lists a doubt.", "r²SCAN+rVV10": 0.76, "HSE06-D3(BJ)": 0.84, "rev-vdW-DF2": 0.67, "RPBE": 1.09, "ωB97M-V": 1.18}], "agreement": {"margin": 0.03, "all methods but RPBE": {"on_each_member's_sign": {"agree": 2, "disagree": 0}, "on_each_pair's_order": {"agree": 1, "disagree": 0}}, "all methods": {"on_each_member's_sign": {"agree": 2, "disagree": 0}, "on_each_pair's_order": {"agree": 1, "disagree": 0}}, "HSE06-D3(BJ) against r²SCAN+rVV10": {"on_each_member's_sign": {"agree": 2, "disagree": 0}, "on_each_pair's_order": {"agree": 1, "disagree": 0}, "mean_difference": 0.025, "mean_absolute_difference_as_percent_of_the_mean_size": 5.4, "mean_absolute_difference_in_changes_between_members_as_percent_of_their_mean_size": 22.0}, "rev-vdW-DF2 against r²SCAN+rVV10": {"on_each_member's_sign": {"agree": 2, "disagree": 0}, "on_each_pair's_order": {"agree": 1, "disagree": 0}, "mean_difference": -0.06, "mean_absolute_difference_as_percent_of_the_mean_size": 5.9, "mean_absolute_difference_in_changes_between_members_as_percent_of_their_mean_size": 12.0}, "ωB97M-V against r²SCAN+rVV10": {"on_each_member's_sign": {"agree": 2, "disagree": 0}, "on_each_pair's_order": {"agree": 1, "disagree": 0}, "mean_difference": 0.28, "mean_absolute_difference_as_percent_of_the_mean_size": 27.7, "mean_absolute_difference_in_changes_between_members_as_percent_of_their_mean_size": 56.0}, "RPBE against r²SCAN+rVV10": {"on_each_member's_sign": {"agree": 2, "disagree": 0}, "on_each_pair's_order": {"agree": 1, "disagree": 0}, "mean_difference": 0.385, "mean_absolute_difference_as_percent_of_the_mean_size": 38.1, "mean_absolute_difference_in_changes_between_members_as_percent_of_their_mean_size": 22.0}}}, {"quantity": "the adsorption energy, in eV", "methods_and_checks": ["Plane-wave PAW DFT on slabs in the DFT code, with no zero-point terms. A learned potential proposed the structures, r²SCAN+rVV10 converged them, and any other method is a single point on those. This sort of step missed our check against measurements. Against 4 measured apparent activation energies, of silanes with silica's OH and of water with Al–CH₃, with zero-point terms added, r²SCAN+rVV10 was off by 0.27 eV on average (31% of their mean size), and too low in 2. On the same structures the error was 0.26 eV (30%) in HSE06-D3(BJ), 0.28 eV (33%) in rev-vdW-DF2, 0.48 eV (56%) in RPBE. Of 5 differences over 0.3 eV between those cases, r²SCAN+rVV10 had the right sign in 3, and was off by 0.45 eV (55%) on average. One reference was measured in supercritical CO₂, and one is our slope through two measured rates. No barrier of a metal precursor, or on a nitride, was checked. As a rough test of energies, one molecule's ligand exchanges in r²SCAN+rVV10 released this share of a whole cycle's measured heat, which includes the film's condensation: 72% for Al₂O₃. RPBE has no dispersion term, so can put a state that dispersion binds, as it does a large adsorbed molecule, far too high. The methods' agreement is therefore also counted without it."], "members": [{"member": "none", "note": "In its adsorbed state a bond of the surface's own has already changed.", "r²SCAN+rVV10": -0.41, "HSE06-D3(BJ)": -0.42, "rev-vdW-DF2": -0.37, "RPBE": -0.05, "ωB97M-V": -0.38}, {"member": "one NH₃ from the gas, which passes the proton on", "note": "Its own record lists a doubt.", "r²SCAN+rVV10": -0.76, "HSE06-D3(BJ)": -0.76, "rev-vdW-DF2": -0.71, "RPBE": -0.18, "ωB97M-V": -0.72}], "agreement": {"margin": 0.03, "all methods but RPBE": {"on_each_member's_sign": {"agree": 2, "disagree": 0}, "on_each_pair's_order": {"agree": 1, "disagree": 0}}, "all methods": {"on_each_member's_sign": {"agree": 2, "disagree": 0}, "on_each_pair's_order": {"agree": 1, "disagree": 0}}, "HSE06-D3(BJ) against r²SCAN+rVV10": {"on_each_member's_sign": {"agree": 2, "disagree": 0}, "on_each_pair's_order": {"agree": 1, "disagree": 0}, "mean_difference": -0.005, "mean_absolute_difference_as_percent_of_the_mean_size": 0.9, "mean_absolute_difference_in_changes_between_members_as_percent_of_their_mean_size": 2.9}, "rev-vdW-DF2 against r²SCAN+rVV10": {"on_each_member's_sign": {"agree": 2, "disagree": 0}, "on_each_pair's_order": {"agree": 1, "disagree": 0}, "mean_difference": 0.045, "mean_absolute_difference_as_percent_of_the_mean_size": 7.7, "mean_absolute_difference_in_changes_between_members_as_percent_of_their_mean_size": 2.9}, "ωB97M-V against r²SCAN+rVV10": {"on_each_member's_sign": {"agree": 2, "disagree": 0}, "on_each_pair's_order": {"agree": 1, "disagree": 0}, "mean_difference": 0.035, "mean_absolute_difference_as_percent_of_the_mean_size": 6.0, "mean_absolute_difference_in_changes_between_members_as_percent_of_their_mean_size": 2.9}, "RPBE against r²SCAN+rVV10": {"on_each_member's_sign": {"agree": 2, "disagree": 0}, "on_each_pair's_order": {"agree": 1, "disagree": 0}, "mean_difference": 0.47, "mean_absolute_difference_as_percent_of_the_mean_size": 80.3, "mean_absolute_difference_in_changes_between_members_as_percent_of_their_mean_size": 62.9}}}, {"quantity": "the reaction energy, in eV", "methods_and_checks": ["Plane-wave PAW DFT on slabs in the DFT code, with no zero-point terms. A learned potential proposed the structures, r²SCAN+rVV10 converged them, and any other method is a single point on those. This sort of step missed our check against measurements. Against 4 measured apparent activation energies, of silanes with silica's OH and of water with Al–CH₃, with zero-point terms added, r²SCAN+rVV10 was off by 0.27 eV on average (31% of their mean size), and too low in 2. On the same structures the error was 0.26 eV (30%) in HSE06-D3(BJ), 0.28 eV (33%) in rev-vdW-DF2, 0.48 eV (56%) in RPBE. Of 5 differences over 0.3 eV between those cases, r²SCAN+rVV10 had the right sign in 3, and was off by 0.45 eV (55%) on average. One reference was measured in supercritical CO₂, and one is our slope through two measured rates. No barrier of a metal precursor, or on a nitride, was checked. As a rough test of energies, one molecule's ligand exchanges in r²SCAN+rVV10 released this share of a whole cycle's measured heat, which includes the film's condensation: 72% for Al₂O₃. RPBE has no dispersion term, so can put a state that dispersion binds, as it does a large adsorbed molecule, far too high. The methods' agreement is therefore also counted without it."], "members": [{"member": "none", "r²SCAN+rVV10": -1.29, "HSE06-D3(BJ)": -1.21, "rev-vdW-DF2": -1.23, "RPBE": -1.21, "ωB97M-V": -1.21}, {"member": "one NH₃ from the gas, which passes the proton on", "note": "Its own record lists a doubt.", "r²SCAN+rVV10": -1.29, "HSE06-D3(BJ)": -1.21, "rev-vdW-DF2": -1.23, "RPBE": -1.21, "ωB97M-V": -1.21}], "agreement": {"margin": 0.03, "all methods but RPBE": {"on_each_member's_sign": {"agree": 2, "disagree": 0}, "on_each_pair's_order": {"agree": 0, "disagree": 0, "too_close_to_tell": 1}}, "all methods": {"on_each_member's_sign": {"agree": 2, "disagree": 0}, "on_each_pair's_order": {"agree": 0, "disagree": 0, "too_close_to_tell": 1}}, "HSE06-D3(BJ) against r²SCAN+rVV10": {"on_each_member's_sign": {"agree": 2, "disagree": 0}, "on_each_pair's_order": {"agree": 0, "disagree": 0, "too_close_to_tell": 1}, "mean_difference": 0.08, "mean_absolute_difference_as_percent_of_the_mean_size": 6.2, "mean_absolute_difference_in_changes_between_members_as_percent_of_their_mean_size": null}, "rev-vdW-DF2 against r²SCAN+rVV10": {"on_each_member's_sign": {"agree": 2, "disagree": 0}, "on_each_pair's_order": {"agree": 0, "disagree": 0, "too_close_to_tell": 1}, "mean_difference": 0.06, "mean_absolute_difference_as_percent_of_the_mean_size": 4.7, "mean_absolute_difference_in_changes_between_members_as_percent_of_their_mean_size": null}, "ωB97M-V against r²SCAN+rVV10": {"on_each_member's_sign": {"agree": 2, "disagree": 0}, "on_each_pair's_order": {"agree": 0, "disagree": 0, "too_close_to_tell": 1}, "mean_difference": 0.08, "mean_absolute_difference_as_percent_of_the_mean_size": 6.2, "mean_absolute_difference_in_changes_between_members_as_percent_of_their_mean_size": null}, "RPBE against r²SCAN+rVV10": {"on_each_member's_sign": {"agree": 2, "disagree": 0}, "on_each_pair's_order": {"agree": 0, "disagree": 0, "too_close_to_tell": 1}, "mean_difference": 0.08, "mean_absolute_difference_as_percent_of_the_mean_size": 6.2, "mean_absolute_difference_in_changes_between_members_as_percent_of_their_mean_size": null}}}]}